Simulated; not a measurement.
{"formula": "AgIn3As2Se2", "space_group": "P-4m2", "property": "Raman spectrum", "method": {"name": "harmonic modes at Γ, from force constants by displacements in r²SCAN+rVV10", "program": "The DFT code, with our own scripts for the modes and their symmetries", "known_error": "In our tests on 8 metals, half of 23 measured Raman lines were met within 2.1%, but three were 13 to 15% off."}, "notes": ["Only a few kinds of bond are examined in naming a mode's motion, so it may also stretch others.", "The lines' areas aren't calculated.", "The k-points can move a metal's low modes far: in our tests a denser mesh raised one by half in one metal, and made a large imaginary one real in another.", "The remaining notes are on the crystal's structure and ground state.", "r²SCAN+rVV10 puts Cu's and Ag's filled d levels too high, so such a compound's gap is typically 0.6 to 1.1 eV too narrow, and can close."], "caution": "Some of these results are doubtful; see the notes after them.", "structure": {"cell": {"a": 4.267, "c": 12.253}, "sites": [["Ag", "1a", 0, 0, 0], ["In", "1d", 0, 0, 0.5], ["In", "2f", 0.5, 0.5, 0.2507], ["As", "2g", 0, 0.5, 0.375], ["Se", "2g", 0, 0.5, 0.8741]], "relaxed_in": "r²SCAN+rVV10", "starting_structure": "a calculated one, made by putting other elements into a structure from the Materials Project or the Crystallography Open Database and relaxing it with the learned potential PET-OMat"}, "values": {"lines_allowed_by_symmetry": 14, "strongest_line_cm-1": null, "strongest_line_percent_of_area": null, "strongest_line_efficiency_1e-9_per_cm_per_sr": null, "total_efficiency_1e-9_per_cm_per_sr": null, "lines": [{"frequency_cm-1": 26, "symmetry": "E", "kinetic_energy_and_motion": "Ag 55%, Se 25%, In 16%"}, {"frequency_cm-1": 42, "symmetry": "E", "kinetic_energy_and_motion": "In 67%, As 22%"}, {"frequency_cm-1": 50, "symmetry": "E", "kinetic_energy_and_motion": "In 69%, As 20%"}, {"frequency_cm-1": 89, "symmetry": "B2", "kinetic_energy_and_motion": "Ag 66%, In 18%"}, {"frequency_cm-1": 91, "symmetry": "A1", "kinetic_energy_and_motion": "In 56%, Se 31%"}, {"frequency_cm-1": 136, "symmetry": "B2", "kinetic_energy_and_motion": "In 45%, Se 32%, Ag 19%"}, {"frequency_cm-1": 147, "symmetry": "E", "kinetic_energy_and_motion": "Se 68%, Ag 30%"}, {"frequency_cm-1": 189, "symmetry": "A1", "kinetic_energy_and_motion": "Se 53%, As 42%"}, {"frequency_cm-1": 190, "symmetry": "E", "kinetic_energy_and_motion": "Se 62%, In 36%; stretches In–Se"}, {"frequency_cm-1": 197, "symmetry": "B2", "kinetic_energy_and_motion": "In 55%, Se 44%; stretches In–Se"}, {"frequency_cm-1": 217, "symmetry": "E", "kinetic_energy_and_motion": "As 65%, In 32%; stretches In–As"}, {"frequency_cm-1": 218, "symmetry": "E", "kinetic_energy_and_motion": "As 67%, In 33%; stretches In–As"}, {"frequency_cm-1": 225, "symmetry": "B2", "kinetic_energy_and_motion": "As 63%, In 37%; stretches In–As"}, {"frequency_cm-1": 228, "symmetry": "A1", "kinetic_energy_and_motion": "As 44%, In 39%, Se 16%; stretches In–As"}], "optical_modes_by_where_symmetry_allows_them": {"Raman": "3A1", "Raman and infrared": "4B2 + 7E"}}, "ground_state": {"method": "r²SCAN+rVV10", "program": "dft", "energy_above_hull_meV_per_atom": 11, "magnetic_order": "none"}, "notes_on_the_results": {"notes": ["In r²SCAN+rVV10 the crystal has no gap, so any laser would be in resonance.", "A separate calculation of its harmonic spectrum, by frozen waves, found no imaginary mode at its own wavevectors."]}, "run_times": {"this_property": ["r²SCAN+rVV10 finite-difference Γ-point phonons with their ground state (8 atoms, 384 k-points): 3.8 min on 16 vCPUs (AMD EPYC)."]}}